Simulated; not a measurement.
{"formula": "ThPtIn", "space_group": "P-62m", "property": "orbital make-up of the electronic states", "method": {"name": "r²SCAN, with Löwdin's projections of the states", "program": "our DFT code", "known_error": "In our tests on 61 crystals, our DFT code and VASP agreed within 0.05 eV on a centre and 1 point on a share nine times in ten, but another choice of orbitals often changes a share by 10 to 60% of itself, and typically moves a centre by 0.1 eV, or by 0.3 for an early metal's d and 0.7 for a metal's p."}, "notes": ["Our DFT code projects the states on free atoms' orbitals, made orthogonal by Löwdin's method, and our own script averages over energy, so counts and shares are approximate.", "A shell's centre is the mean energy of the middle 80% of its filled states, over all its element's atoms, and its marks are the means around their 10% and 90% points. Its count includes its share of the bonds, so a formally empty shell has one too.", "Energies are from the Fermi level, and states are counted down to −12 eV, or −17 for Th 6d, In 5s and In 5p. A shell may have gaps between its marks, so its centre is a mean and needn't be a level. Weight in a distant band can pull a mark far out, and the centre too.", "Densities of states are of both spins, and are converged to about 5%, except beside narrow peaks and in dips. Those at the Fermi level are averaged over about 0.1 eV, so beside a steep edge they take in its tail.", "The rest of the states lies in shells that aren't named, such as most elements' outer s, or in no orbital, as between the atoms. Most metals' empty p shells aren't projected on, so their neighbours' counts and shares take in part of that weight.", "The d shell of Th is wide enough to take in part of the neighbours' states, so its weight in the filled states and at the Fermi level can be too high.", "The f shell of Th is empty in the free atom, so its count is mixed in from other states, and its weight in the filled states and at the Fermi level depends much on the projection."], "structure": {"cell": {"a": 7.6, "c": 4.192}, "sites": [["Th", "3f", 0.413, 0, 0], ["Pt", "1a", 0, 0, 0], ["Pt", "2d", "1/3", "2/3", 0.5], ["In", "3g", 0.7528, 0, 0.5]], "relaxed_in": "r²SCAN", "starting_structure": "a calculated one from the Open Quantum Materials Database"}, "values": {"filled_shells": {"Th 6d": {"electrons_per_atom": 2.7, "centre_eV": -2.82, "lower_mark_eV": -5.9, "upper_mark_eV": -0.4}, "Th 5f": {"electrons_per_atom": 0.5, "centre_eV": -2.03, "lower_mark_eV": -4.3, "upper_mark_eV": -0.3}, "Pt 5d": {"electrons_per_atom": 8.8, "centre_eV": -3.84, "lower_mark_eV": -4.8, "upper_mark_eV": -2.7}, "In 5s": {"electrons_per_atom": 1.1, "centre_eV": -6.0, "lower_mark_eV": -8.2, "upper_mark_eV": -2.0}, "In 5p": {"electrons_per_atom": 2.1, "centre_eV": -2.73, "lower_mark_eV": -6.0, "upper_mark_eV": -0.5}}, "states_at_the_fermi_level_per_eV_per_atom": 0.41, "mean_states_per_eV_per_atom_in_ranges_from_the_fermi_level": {"−1.5 to 0 eV": 0.59, "−0.3 to 0 eV": 0.42, "0 to 0.3 eV": 0.37, "0 to 1.5 eV": 0.68}, "shares_at_the_fermi_level_percent": {"Th 6d": 47, "In 5p": 21, "Th 5f": 12, "Pt 5d": 8, "In 5s": 1, "the rest": 12}, "states_at_the_fermi_level_per_eV_per_atom_of_its_element": {"Th 6d": 0.57, "Th 5f": 0.15, "Pt 5d": 0.094, "In 5s": 0.015, "In 5p": 0.25}}, "ground_state": {"method": "r²SCAN", "program": "our DFT code", "energy_above_hull_meV_per_atom": 0, "magnetic_order": "none"}, "notes_on_the_results": {"notes": ["Within 1.5 eV of the Fermi level the density of states, per eV and atom and averaged over about 0.1 eV, is highest (1.22) at +1.05 eV. Within 1.5 eV of the Fermi level it is lowest (0.32) at +0.15 eV.", "These states are calculated without spin–orbit coupling, which would split In 5p, Pt 5d, Th 5f and Th 6d."]}, "run_times": {"this_property": ["Our DFT code, r²SCAN single point with density of states (9 atoms, 324 k-points, 1,600-point k-mesh for the density of states): 26 s on 16 vCPUs (AMD EPYC)."]}}